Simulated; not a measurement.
{"formula": "Sc6In2O", "space_group": "Fm-3m", "property": "surface energy and work function", "of": {"face": "(1 1 0)", "terminations": ["4 Sc, with Sc2In2O at 1.59 Å beneath it as cut", "Sc2In2O, with 4 Sc at 1.59 Å beneath it as cut"]}, "method": {"name": "r²SCAN on a slab", "program": "dft", "known_error": "In our r²SCAN tests on four faces of Fe and Ni, work functions were 0.25 to 1.0 eV too low, and Fe's mean surface energy matched measurement; other magnets' are untested."}, "notes": ["The slab was started in the crystal's magnetic order, and no other was tried at the face.", "The surface stress is rough: in our test on one face of a metal, it went from 0.8 to 1.9 N/m with the mesh and the thickness.", "The slab's two sides differ, so its energy and stress are their means, and any pair of numbers is in the order of the terminations.", "The slab is bare and stoichiometric. A learned potential (PET-OMat) chose its cut and starting positions, from which r²SCAN relaxed it, with its middle held. A reconstruction may have been missed, and no other thickness was tried.", "The remaining notes are on the crystal's structure and ground state.", "r²SCAN can give a metal moments that are too large, or that the real one lacks, and can choose the wrong order."], "values": {"mean_surface_energy_J_per_m2": 1.43, "work_function_eV": [3.06, 3.51], "mean_tensile_surface_stress_averaged_over_directions_N_per_m": 1.1, "outer_atoms_move_out_from_slab_middle_A": [{"Sc": -0.04}, {"Sc": 0.1, "In": -0.15, "O": -0.2}]}, "structure": {"cell": {"a": 8.981}, "sites": [["Sc", "24e", 0.2504, 0, 0], ["In", "8c", 0.25, 0.25, 0.25], ["O", "4a", 0, 0, 0]], "relaxed_in": "r²SCAN", "starting_structure": "a calculated one from the Alexandria database", "slab": {"atoms": 36, "thickness_A": 12.7, "surface_cell": {"a": 6.35, "b": 8.98, "gamma": 90.0}}}, "ground_state": {"method": "r²SCAN", "program": "dft", "energy_above_hull_meV_per_atom": 24, "magnetic_order": "ferromagnetic"}, "notes_on_the_results": {"notes": ["The cut breaks 21.0 Sc–In (3.18 Å), 21.0 Sc–Sc (3.17 to 3.18 Å) and 3.5 Sc–O (2.25 Å) bonds per nm², for the two new faces together.", "Another cut of this face gives 1.33 J/m²."]}, "run_times": {"this_property": ["The learned potential PET-OMat, first guess at the structure, which DFT may not use (9 atoms): 9 s on 4 vCPUs (AMD EPYC).", "The learned potential PET-OMat, screening and relaxations of candidate slabs, 3 runs (at most 96 atoms): from 28 s (1 face) to 66 s (7 faces) on 16 vCPUs (AMD EPYC), summing to 2.2 min.", "r²SCAN relaxation in a fixed cell, 5 runs (spin-polarised, cell with vacuum): from 41 s (18 atoms, 36 k-points, 4 steps) to 2.6 min (36 atoms, 30 k-points, 5 steps) on 16 vCPUs (AMD EPYC), summing to 8.3 min.", "r²SCAN single point, 5 runs (spin-polarised, cell with vacuum): from 58 s (18 atoms, 81 k-points) to 4.9 min (36 atoms, 45 k-points) on 16 vCPUs (AMD EPYC), summing to 12 min.", "r²SCAN single point, 2 runs (spin-polarised): 48 s (9 atoms, 1,215 k-points) and 3.4 min (18 atoms, 585 k-points) on 16 vCPUs (AMD EPYC).", "r²SCAN single point, 2 runs (9 atoms, spin-polarised): 2.0 min (1,323 k-points) and 2.3 min (1,053 k-points) on 4 vCPUs.", "Together these used 7.5 vCPU-hours.", "These runs were for 5 cuts of its faces together."]}}